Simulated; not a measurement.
{"series": "A free film of polar orthorhombic (Pca2₁) Hf0.5Zr0.5O2 with (011) faces, 8 layers of cations thick, with 1 × (OH⁻ added on the polarisation's positive face and H⁺ added on its negative one) in the cell", "what_changes": "the strain", "about": "These values are gathered from the members' own records, and the series may have further members that aren't given here. A pair of members is compared in the methods that have both. The methods disagree on it if two put it in opposite orders, each by more than any stated margin, and it's otherwise too close to tell if one is within that margin. Signs are counted likewise. A percentage is null where the mean size is within the margin. Agreement between methods doesn't show that they're right.", "quantities": [{"quantity": "the mean surface energy of its two faces, against free H2O at 0 K, in J/m²", "methods_and_checks": ["Single points, in VASP unless another code is named, on r²SCAN+rVV10 structures that the learned potential PET-MAD searched, at 0 K with static nuclei. One-shot HSE06 is HSE06's energy and levels on r²SCAN+rVV10's orbitals, without self-consistency. It hasn't been checked against measurements. A search with twice the effort, from another seed, found a lower form, by over 0.02 J/m², in 3 of 34 films with an ending or moved ions that keep their phase. The largest gain was 0.09 J/m², or 8% of their mean surface energy. The records give the forms so found, but a film with no such start may have missed as much."], "members": [{"member": "at -3% biaxial strain", "note": "A film that we count as having left this phase is 0.05 J/m² lower in r²SCAN+rVV10. The bare film that its change counts from lies on another cut of the crystal, so that change includes rearranging the film from one cut to the other. The bare film that its change counts from is only metastable, 0.79 J/m² over one that has left the phase, in r²SCAN+rVV10.", "r²SCAN+rVV10": 1.354, "r²SCAN": 1.107, "PBEsol": 1.033, "LDA": 1.251, "one-shot HSE06": 1.025, "HSE06": 1.019}, {"member": "at -1.5% biaxial strain", "note": "The bare film that its change counts from is only metastable, 0.46 J/m² over one that has left the phase, in r²SCAN+rVV10.", "r²SCAN+rVV10": 1.381, "r²SCAN": 1.154, "PBEsol": 1.069, "LDA": 1.234, "one-shot HSE06": 1.062, "HSE06": 1.058}, {"member": "at its crystal's own lattice", "note": "The bare film that its change counts from is only metastable, 0.35 J/m² over one that has left the phase, in r²SCAN+rVV10.", "r²SCAN+rVV10": 1.395, "r²SCAN": 1.174, "PBEsol": 1.088, "LDA": 1.248, "one-shot HSE06": 1.082, "HSE06": 1.079}, {"member": "at +1.5% biaxial strain", "note": "The bare film that its change counts from lies on another cut of the crystal, so that change includes rearranging the film from one cut to the other. The bare film that its change counts from is only metastable, 0.42 J/m² over one that has left the phase, in r²SCAN+rVV10.", "r²SCAN+rVV10": 1.403, "r²SCAN": 1.188, "PBEsol": 1.103, "LDA": 1.256, "one-shot HSE06": 1.101, "HSE06": 1.099}, {"member": "at +3% biaxial strain", "r²SCAN+rVV10": 1.407, "r²SCAN": 1.2, "PBEsol": 1.113, "LDA": 1.261, "one-shot HSE06": 1.116}, {"member": "with its lattice free", "r²SCAN+rVV10": 1.356, "r²SCAN": 1.145, "PBEsol": 1.046, "LDA": 1.18, "one-shot HSE06": 1.051, "HSE06": 1.048}], "agreement": {"margin": 0.02, "all methods": {"on_each_member's_sign": {"agree": 6, "disagree": 0}, "on_each_pair's_order": {"agree": 5, "disagree": 1, "too_close_to_tell": 9}}, "r²SCAN against r²SCAN+rVV10": {"on_each_member's_sign": {"agree": 6, "disagree": 0}, "on_each_pair's_order": {"agree": 9, "disagree": 0, "too_close_to_tell": 6}, "mean_difference": -0.221, "mean_absolute_difference_as_percent_of_the_mean_size": 16.0, "mean_absolute_difference_in_changes_between_members_as_percent_of_their_mean_size": 60.5}, "PBEsol against r²SCAN+rVV10": {"on_each_member's_sign": {"agree": 6, "disagree": 0}, "on_each_pair's_order": {"agree": 10, "disagree": 0, "too_close_to_tell": 5}, "mean_difference": -0.307, "mean_absolute_difference_as_percent_of_the_mean_size": 22.2, "mean_absolute_difference_in_changes_between_members_as_percent_of_their_mean_size": 41.4}, "LDA against r²SCAN+rVV10": {"on_each_member's_sign": {"agree": 6, "disagree": 0}, "on_each_pair's_order": {"agree": 6, "disagree": 0, "too_close_to_tell": 9}, "mean_difference": -0.144, "mean_absolute_difference_as_percent_of_the_mean_size": 10.4, "mean_absolute_difference_in_changes_between_members_as_percent_of_their_mean_size": 87.6}, "one-shot HSE06 against r²SCAN+rVV10": {"on_each_member's_sign": {"agree": 6, "disagree": 0}, "on_each_pair's_order": {"agree": 9, "disagree": 0, "too_close_to_tell": 6}, "mean_difference": -0.31, "mean_absolute_difference_as_percent_of_the_mean_size": 22.4, "mean_absolute_difference_in_changes_between_members_as_percent_of_their_mean_size": 59.3}, "HSE06 against r²SCAN+rVV10": {"on_each_member's_sign": {"agree": 5, "disagree": 0}, "on_each_pair's_order": {"agree": 6, "disagree": 0, "too_close_to_tell": 4}, "mean_difference": -0.317, "mean_absolute_difference_as_percent_of_the_mean_size": 23.0, "mean_absolute_difference_in_changes_between_members_as_percent_of_their_mean_size": 56.2}}}, {"quantity": "the film's energy over the compound's usual crystal, against free H2O at 0 K, in meV per cation", "methods_and_checks": ["Single points, in VASP unless another code is named, on r²SCAN+rVV10 structures that the learned potential PET-MAD searched, at 0 K with static nuclei. One-shot HSE06 is HSE06's energy and levels on r²SCAN+rVV10's orbitals, without self-consistency. It hasn't been checked against measurements. A search with twice the effort, from another seed, found a lower form, by over 0.02 J/m², in 3 of 34 films with an ending or moved ions that keep their phase. The largest gain was 0.09 J/m², or 8% of their mean surface energy. The records give the forms so found, but a film with no such start may have missed as much."], "members": [{"member": "at -3% biaxial strain", "note": "A film that we count as having left this phase is 0.05 J/m² lower in r²SCAN+rVV10. The bare film that its change counts from lies on another cut of the crystal, so that change includes rearranging the film from one cut to the other. The bare film that its change counts from is only metastable, 0.79 J/m² over one that has left the phase, in r²SCAN+rVV10.", "r²SCAN+rVV10": 487.8, "r²SCAN": 446.2, "PBEsol": 405.4, "LDA": 419.1, "one-shot HSE06": 423.2, "HSE06": 421.9}, {"member": "at -1.5% biaxial strain", "note": "The bare film that its change counts from is only metastable, 0.46 J/m² over one that has left the phase, in r²SCAN+rVV10.", "r²SCAN+rVV10": 449.2, "r²SCAN": 406.3, "PBEsol": 373.2, "LDA": 390.4, "one-shot HSE06": 385.1, "HSE06": 384.6}, {"member": "at its crystal's own lattice", "note": "The bare film that its change counts from is only metastable, 0.35 J/m² over one that has left the phase, in r²SCAN+rVV10.", "r²SCAN+rVV10": 446.7, "r²SCAN": 397.9, "PBEsol": 373.5, "LDA": 408.2, "one-shot HSE06": 382.4, "HSE06": 382.1}, {"member": "at +1.5% biaxial strain", "note": "The bare film that its change counts from lies on another cut of the crystal, so that change includes rearranging the film from one cut to the other. The bare film that its change counts from is only metastable, 0.42 J/m² over one that has left the phase, in r²SCAN+rVV10.", "r²SCAN+rVV10": 478.5, "r²SCAN": 423.7, "PBEsol": 406.4, "LDA": 459.0, "one-shot HSE06": 414.6, "HSE06": 414.1}, {"member": "at +3% biaxial strain", "r²SCAN+rVV10": 540.5, "r²SCAN": 479.1, "PBEsol": 467.6, "LDA": 538.8, "one-shot HSE06": 473.9}, {"member": "with its lattice free", "r²SCAN+rVV10": 435.3, "r²SCAN": 389.6, "PBEsol": 361.2, "LDA": 388.5, "one-shot HSE06": 373.3, "HSE06": 373.0}], "agreement": {"margin": 3.0, "all methods": {"on_each_member's_sign": {"agree": 6, "disagree": 0}, "on_each_pair's_order": {"agree": 12, "disagree": 2, "too_close_to_tell": 1}}, "r²SCAN against r²SCAN+rVV10": {"on_each_member's_sign": {"agree": 6, "disagree": 0}, "on_each_pair's_order": {"agree": 14, "disagree": 0, "too_close_to_tell": 1}, "mean_difference": -49.2, "mean_absolute_difference_as_percent_of_the_mean_size": 10.4, "mean_absolute_difference_in_changes_between_members_as_percent_of_their_mean_size": 20.3}, "PBEsol against r²SCAN+rVV10": {"on_each_member's_sign": {"agree": 6, "disagree": 0}, "on_each_pair's_order": {"agree": 13, "disagree": 0, "too_close_to_tell": 2}, "mean_difference": -75.1, "mean_absolute_difference_as_percent_of_the_mean_size": 15.9, "mean_absolute_difference_in_changes_between_members_as_percent_of_their_mean_size": 9.1}, "LDA against r²SCAN+rVV10": {"on_each_member's_sign": {"agree": 6, "disagree": 0}, "on_each_pair's_order": {"agree": 12, "disagree": 1, "too_close_to_tell": 2}, "mean_difference": -39.0, "mean_absolute_difference_as_percent_of_the_mean_size": 8.2, "mean_absolute_difference_in_changes_between_members_as_percent_of_their_mean_size": 68.0}, "one-shot HSE06 against r²SCAN+rVV10": {"on_each_member's_sign": {"agree": 6, "disagree": 0}, "on_each_pair's_order": {"agree": 14, "disagree": 0, "too_close_to_tell": 1}, "mean_difference": -64.2, "mean_absolute_difference_as_percent_of_the_mean_size": 13.6, "mean_absolute_difference_in_changes_between_members_as_percent_of_their_mean_size": 3.7}, "HSE06 against r²SCAN+rVV10": {"on_each_member's_sign": {"agree": 5, "disagree": 0}, "on_each_pair's_order": {"agree": 9, "disagree": 0, "too_close_to_tell": 1}, "mean_difference": -64.4, "mean_absolute_difference_as_percent_of_the_mean_size": 14.0, "mean_absolute_difference_in_changes_between_members_as_percent_of_their_mean_size": 5.4}}}, {"quantity": "the film's gap, in eV", "methods_and_checks": ["Single points, in VASP unless another code is named, on r²SCAN+rVV10 structures that the learned potential PET-MAD searched, at 0 K with static nuclei. One-shot HSE06 is HSE06's energy and levels on r²SCAN+rVV10's orbitals, without self-consistency. The crystals' ionisation energies in HSE06, one-shot or self-consistent, against 9 from photoemission on oxides and GaN: 7% off on average (our mark is 10%), and 3 are too large in size; the changes between them are 71% off (mark 50%), and 24 of 27 go the right way. This missed our marks. A search with twice the effort, from another seed, found a lower form, by over 0.02 J/m², in 3 of 34 films with an ending or moved ions that keep their phase. The largest gain was 0.09 J/m², or 8% of their mean surface energy. The records give the forms so found, but a film with no such start may have missed as much. With hydrogen on the faces, the levels depend on which of several nearly tied arrangements is lowest. In 33 of our first 94 watered films with several forms, those within 0.1 eV of each other differed by over 0.5 eV in the vacuum's step, and by up to 1.9 eV, or 30% of an ionisation energy. One-shot gaps are wider than self-consistent ones by 10% in TiO2, 32% in CeO2, and within 5% of them in our other compounds that had both."], "members": [{"member": "at -3% biaxial strain", "note": "A film that we count as having left this phase is 0.05 J/m² lower in r²SCAN+rVV10. The bare film that its change counts from lies on another cut of the crystal, so that change includes rearranging the film from one cut to the other. The bare film that its change counts from is only metastable, 0.79 J/m² over one that has left the phase, in r²SCAN+rVV10.", "r²SCAN+rVV10": 3.69, "one-shot HSE06": 4.92, "HSE06": 4.7}, {"member": "at -1.5% biaxial strain", "note": "The bare film that its change counts from is only metastable, 0.46 J/m² over one that has left the phase, in r²SCAN+rVV10.", "r²SCAN+rVV10": 4.14, "one-shot HSE06": 5.34, "HSE06": 5.14}, {"member": "at its crystal's own lattice", "note": "The bare film that its change counts from is only metastable, 0.35 J/m² over one that has left the phase, in r²SCAN+rVV10.", "r²SCAN+rVV10": 3.97, "one-shot HSE06": 5.16, "HSE06": 4.94}, {"member": "at +1.5% biaxial strain", "note": "The bare film that its change counts from lies on another cut of the crystal, so that change includes rearranging the film from one cut to the other. The bare film that its change counts from is only metastable, 0.42 J/m² over one that has left the phase, in r²SCAN+rVV10.", "r²SCAN+rVV10": 3.81, "one-shot HSE06": 4.99, "HSE06": 4.76}, {"member": "at +3% biaxial strain", "r²SCAN+rVV10": 3.61, "one-shot HSE06": 4.77}, {"member": "with its lattice free", "r²SCAN+rVV10": 4.25, "one-shot HSE06": 5.45, "HSE06": 5.26}], "agreement": {"margin": 0.05, "all methods": {"on_each_member's_sign": {"agree": 6, "disagree": 0}, "on_each_pair's_order": {"agree": 15, "disagree": 0}}, "one-shot HSE06 against r²SCAN+rVV10": {"on_each_member's_sign": {"agree": 6, "disagree": 0}, "on_each_pair's_order": {"agree": 15, "disagree": 0}, "mean_difference": 1.19, "mean_absolute_difference_as_percent_of_the_mean_size": 30.5, "mean_absolute_difference_in_changes_between_members_as_percent_of_their_mean_size": 8.9}, "HSE06 against r²SCAN+rVV10": {"on_each_member's_sign": {"agree": 5, "disagree": 0}, "on_each_pair's_order": {"agree": 10, "disagree": 0}, "mean_difference": 0.988, "mean_absolute_difference_as_percent_of_the_mean_size": 24.9, "mean_absolute_difference_in_changes_between_members_as_percent_of_their_mean_size": 11.0}}}, {"quantity": "the crystal's ionisation energy through the film's faces, as their mean, in eV", "methods_and_checks": ["Single points, in VASP unless another code is named, on r²SCAN+rVV10 structures that the learned potential PET-MAD searched, at 0 K with static nuclei. One-shot HSE06 is HSE06's energy and levels on r²SCAN+rVV10's orbitals, without self-consistency. The crystals' ionisation energies in HSE06, one-shot or self-consistent, against 9 from photoemission on oxides and GaN: 7% off on average (our mark is 10%), and 3 are too large in size; the changes between them are 71% off (mark 50%), and 24 of 27 go the right way. This missed our marks. A search with twice the effort, from another seed, found a lower form, by over 0.02 J/m², in 3 of 34 films with an ending or moved ions that keep their phase. The largest gain was 0.09 J/m², or 8% of their mean surface energy. The records give the forms so found, but a film with no such start may have missed as much. With hydrogen on the faces, the levels depend on which of several nearly tied arrangements is lowest. In 33 of our first 94 watered films with several forms, those within 0.1 eV of each other differed by over 0.5 eV in the vacuum's step, and by up to 1.9 eV, or 30% of an ionisation energy. One-shot gaps are wider than self-consistent ones by 10% in TiO2, 32% in CeO2, and within 5% of them in our other compounds that had both."], "members": [{"member": "at -3% biaxial strain", "note": "A film that we count as having left this phase is 0.05 J/m² lower in r²SCAN+rVV10. The bare film that its change counts from lies on another cut of the crystal, so that change includes rearranging the film from one cut to the other. The bare film that its change counts from is only metastable, 0.79 J/m² over one that has left the phase, in r²SCAN+rVV10.", "r²SCAN+rVV10": 6.82, "one-shot HSE06": 7.57, "HSE06": 7.55}, {"member": "at -1.5% biaxial strain", "note": "The bare film that its change counts from is only metastable, 0.46 J/m² over one that has left the phase, in r²SCAN+rVV10.", "r²SCAN+rVV10": 6.77, "one-shot HSE06": 7.53, "HSE06": 7.51}, {"member": "at its crystal's own lattice", "note": "The bare film that its change counts from is only metastable, 0.35 J/m² over one that has left the phase, in r²SCAN+rVV10.", "r²SCAN+rVV10": 6.77, "one-shot HSE06": 7.52, "HSE06": 7.51}, {"member": "at +1.5% biaxial strain", "note": "The bare film that its change counts from lies on another cut of the crystal, so that change includes rearranging the film from one cut to the other. The bare film that its change counts from is only metastable, 0.42 J/m² over one that has left the phase, in r²SCAN+rVV10.", "r²SCAN+rVV10": 6.71, "one-shot HSE06": 7.46, "HSE06": 7.45}, {"member": "at +3% biaxial strain", "r²SCAN+rVV10": 6.64, "one-shot HSE06": 7.39}, {"member": "with its lattice free", "r²SCAN+rVV10": 6.81, "one-shot HSE06": 7.56, "HSE06": 7.55}], "agreement": {"margin": 0.05, "all methods": {"on_each_member's_sign": {"agree": 6, "disagree": 0}, "on_each_pair's_order": {"agree": 9, "disagree": 0, "too_close_to_tell": 6}}, "one-shot HSE06 against r²SCAN+rVV10": {"on_each_member's_sign": {"agree": 6, "disagree": 0}, "on_each_pair's_order": {"agree": 9, "disagree": 0, "too_close_to_tell": 6}, "mean_difference": 0.752, "mean_absolute_difference_as_percent_of_the_mean_size": 11.1, "mean_absolute_difference_in_changes_between_members_as_percent_of_their_mean_size": 4.2}, "HSE06 against r²SCAN+rVV10": {"on_each_member's_sign": {"agree": 5, "disagree": 0}, "on_each_pair's_order": {"agree": 4, "disagree": 0, "too_close_to_tell": 6}, "mean_difference": 0.738, "mean_absolute_difference_as_percent_of_the_mean_size": 10.9, "mean_absolute_difference_in_changes_between_members_as_percent_of_their_mean_size": 7.7}}}, {"quantity": "the energy of the change from the bare film, against free H2O at 0 K, in eV for each pair of charges", "methods_and_checks": ["Single points, in VASP unless another code is named, on r²SCAN+rVV10 structures that the learned potential PET-MAD searched, at 0 K with static nuclei. One-shot HSE06 is HSE06's energy and levels on r²SCAN+rVV10's orbitals, without self-consistency. It hasn't been checked against measurements. A search with twice the effort, from another seed, found a lower form, by over 0.02 J/m², in 3 of 34 films with an ending or moved ions that keep their phase. The largest gain was 0.09 J/m², or 8% of their mean surface energy. The records give the forms so found, but a film with no such start may have missed as much."], "members": [{"member": "at -3% biaxial strain", "note": "A film that we count as having left this phase is 0.05 J/m² lower in r²SCAN+rVV10. The bare film that its change counts from lies on another cut of the crystal, so that change includes rearranging the film from one cut to the other. The bare film that its change counts from is only metastable, 0.79 J/m² over one that has left the phase, in r²SCAN+rVV10.", "r²SCAN+rVV10": -4.435, "r²SCAN": -4.317, "PBEsol": -4.206, "LDA": -4.597, "one-shot HSE06": -4.092, "HSE06": -4.092}, {"member": "at -1.5% biaxial strain", "note": "The bare film that its change counts from is only metastable, 0.46 J/m² over one that has left the phase, in r²SCAN+rVV10.", "r²SCAN+rVV10": -3.267, "r²SCAN": -3.107, "PBEsol": -2.894, "LDA": -3.206, "one-shot HSE06": -2.893, "HSE06": -2.885}, {"member": "at its crystal's own lattice", "note": "The bare film that its change counts from is only metastable, 0.35 J/m² over one that has left the phase, in r²SCAN+rVV10.", "r²SCAN+rVV10": -2.992, "r²SCAN": -2.823, "PBEsol": -2.638, "LDA": -2.949, "one-shot HSE06": -2.592, "HSE06": -2.582}, {"member": "at +1.5% biaxial strain", "note": "The bare film that its change counts from lies on another cut of the crystal, so that change includes rearranging the film from one cut to the other. The bare film that its change counts from is only metastable, 0.42 J/m² over one that has left the phase, in r²SCAN+rVV10.", "r²SCAN+rVV10": -3.441, "r²SCAN": -3.263, "PBEsol": -3.139, "LDA": -3.552, "one-shot HSE06": -3.01, "HSE06": -2.992}], "agreement": {"margin": 0.03, "all methods": {"on_each_member's_sign": {"agree": 4, "disagree": 0}, "on_each_pair's_order": {"agree": 6, "disagree": 0}}, "r²SCAN against r²SCAN+rVV10": {"on_each_member's_sign": {"agree": 4, "disagree": 0}, "on_each_pair's_order": {"agree": 6, "disagree": 0}, "mean_difference": 0.156, "mean_absolute_difference_as_percent_of_the_mean_size": 4.4, "mean_absolute_difference_in_changes_between_members_as_percent_of_their_mean_size": 4.2}, "PBEsol against r²SCAN+rVV10": {"on_each_member's_sign": {"agree": 4, "disagree": 0}, "on_each_pair's_order": {"agree": 6, "disagree": 0}, "mean_difference": 0.314, "mean_absolute_difference_as_percent_of_the_mean_size": 8.9, "mean_absolute_difference_in_changes_between_members_as_percent_of_their_mean_size": 10.7}, "LDA against r²SCAN+rVV10": {"on_each_member's_sign": {"agree": 4, "disagree": 0}, "on_each_pair's_order": {"agree": 6, "disagree": 0}, "mean_difference": -0.0423, "mean_absolute_difference_as_percent_of_the_mean_size": 2.7, "mean_absolute_difference_in_changes_between_members_as_percent_of_their_mean_size": 18.3}, "one-shot HSE06 against r²SCAN+rVV10": {"on_each_member's_sign": {"agree": 4, "disagree": 0}, "on_each_pair's_order": {"agree": 6, "disagree": 0}, "mean_difference": 0.387, "mean_absolute_difference_as_percent_of_the_mean_size": 11.0, "mean_absolute_difference_in_changes_between_members_as_percent_of_their_mean_size": 6.4}, "HSE06 against r²SCAN+rVV10": {"on_each_member's_sign": {"agree": 4, "disagree": 0}, "on_each_pair's_order": {"agree": 6, "disagree": 0}, "mean_difference": 0.396, "mean_absolute_difference_as_percent_of_the_mean_size": 11.2, "mean_absolute_difference_in_changes_between_members_as_percent_of_their_mean_size": 7.7}}}, {"quantity": "the mean surface stress, in N/m", "methods_and_checks": ["Single points, in VASP unless another code is named, on r²SCAN+rVV10 structures that the learned potential PET-MAD searched, at 0 K with static nuclei. One-shot HSE06 is HSE06's energy and levels on r²SCAN+rVV10's orbitals, without self-consistency. It hasn't been checked against measurements. A search with twice the effort, from another seed, found a lower form, by over 0.02 J/m², in 3 of 34 films with an ending or moved ions that keep their phase. The largest gain was 0.09 J/m², or 8% of their mean surface energy. The records give the forms so found, but a film with no such start may have missed as much."], "members": [{"member": "at -3% biaxial strain", "note": "A film that we count as having left this phase is 0.05 J/m² lower in r²SCAN+rVV10. The bare film that its change counts from lies on another cut of the crystal, so that change includes rearranging the film from one cut to the other. The bare film that its change counts from is only metastable, 0.79 J/m² over one that has left the phase, in r²SCAN+rVV10.", "r²SCAN+rVV10": 6.08}, {"member": "at -1.5% biaxial strain", "note": "The bare film that its change counts from is only metastable, 0.46 J/m² over one that has left the phase, in r²SCAN+rVV10.", "r²SCAN+rVV10": 2.02}, {"member": "at its crystal's own lattice", "note": "The bare film that its change counts from is only metastable, 0.35 J/m² over one that has left the phase, in r²SCAN+rVV10.", "r²SCAN+rVV10": 1.77}, {"member": "at +1.5% biaxial strain", "note": "The bare film that its change counts from lies on another cut of the crystal, so that change includes rearranging the film from one cut to the other. The bare film that its change counts from is only metastable, 0.42 J/m² over one that has left the phase, in r²SCAN+rVV10.", "r²SCAN+rVV10": 1.6}, {"member": "at +3% biaxial strain", "r²SCAN+rVV10": 1.55}]}, {"quantity": "the vacuum's level beside the polarisation's negative face, over that beside its positive one, in eV", "methods_and_checks": ["Single points, in VASP unless another code is named, on r²SCAN+rVV10 structures that the learned potential PET-MAD searched, at 0 K with static nuclei. One-shot HSE06 is HSE06's energy and levels on r²SCAN+rVV10's orbitals, without self-consistency. It hasn't been checked against measurements. A search with twice the effort, from another seed, found a lower form, by over 0.02 J/m², in 3 of 34 films with an ending or moved ions that keep their phase. The largest gain was 0.09 J/m², or 8% of their mean surface energy. The records give the forms so found, but a film with no such start may have missed as much. With hydrogen on the faces, the levels depend on which of several nearly tied arrangements is lowest. In 33 of our first 94 watered films with several forms, those within 0.1 eV of each other differed by over 0.5 eV in the vacuum's step, and by up to 1.9 eV, or 30% of an ionisation energy."], "members": [{"member": "at -3% biaxial strain", "note": "A film that we count as having left this phase is 0.05 J/m² lower in r²SCAN+rVV10. The bare film that its change counts from lies on another cut of the crystal, so that change includes rearranging the film from one cut to the other. The bare film that its change counts from is only metastable, 0.79 J/m² over one that has left the phase, in r²SCAN+rVV10.", "r²SCAN+rVV10": -1.18, "r²SCAN": -1.19, "PBEsol": -1.01, "LDA": -0.95}, {"member": "at -1.5% biaxial strain", "note": "The bare film that its change counts from is only metastable, 0.46 J/m² over one that has left the phase, in r²SCAN+rVV10.", "r²SCAN+rVV10": -0.92, "r²SCAN": -0.93, "PBEsol": -0.8, "LDA": -0.75}, {"member": "at its crystal's own lattice", "note": "The bare film that its change counts from is only metastable, 0.35 J/m² over one that has left the phase, in r²SCAN+rVV10.", "r²SCAN+rVV10": -1.24, "r²SCAN": -1.26, "PBEsol": -1.1, "LDA": -1.05}, {"member": "at +1.5% biaxial strain", "note": "The bare film that its change counts from lies on another cut of the crystal, so that change includes rearranging the film from one cut to the other. The bare film that its change counts from is only metastable, 0.42 J/m² over one that has left the phase, in r²SCAN+rVV10.", "r²SCAN+rVV10": -1.49, "r²SCAN": -1.51, "PBEsol": -1.34, "LDA": -1.3}, {"member": "at +3% biaxial strain", "r²SCAN+rVV10": -1.76, "r²SCAN": -1.78, "PBEsol": -1.59, "LDA": -1.56}, {"member": "with its lattice free", "r²SCAN+rVV10": -1.0, "r²SCAN": -1.01, "PBEsol": -0.88, "LDA": -0.83}], "agreement": {"margin": 0.05, "all methods": {"on_each_member's_sign": {"agree": 6, "disagree": 0}, "on_each_pair's_order": {"agree": 15, "disagree": 0}}, "r²SCAN against r²SCAN+rVV10": {"on_each_member's_sign": {"agree": 6, "disagree": 0}, "on_each_pair's_order": {"agree": 15, "disagree": 0}, "mean_difference": -0.015, "mean_absolute_difference_as_percent_of_the_mean_size": 1.2, "mean_absolute_difference_in_changes_between_members_as_percent_of_their_mean_size": 1.6}, "PBEsol against r²SCAN+rVV10": {"on_each_member's_sign": {"agree": 6, "disagree": 0}, "on_each_pair's_order": {"agree": 15, "disagree": 0}, "mean_difference": 0.145, "mean_absolute_difference_as_percent_of_the_mean_size": 11.5, "mean_absolute_difference_in_changes_between_members_as_percent_of_their_mean_size": 7.2}, "LDA against r²SCAN+rVV10": {"on_each_member's_sign": {"agree": 6, "disagree": 0}, "on_each_pair's_order": {"agree": 15, "disagree": 0}, "mean_difference": 0.192, "mean_absolute_difference_as_percent_of_the_mean_size": 15.2, "mean_absolute_difference_in_changes_between_members_as_percent_of_their_mean_size": 6.8}}}, {"quantity": "the polar shift in the film's middle, as a percentage of the crystal's", "methods_and_checks": ["Single points, in VASP unless another code is named, on r²SCAN+rVV10 structures that the learned potential PET-MAD searched, at 0 K with static nuclei. One-shot HSE06 is HSE06's energy and levels on r²SCAN+rVV10's orbitals, without self-consistency. It hasn't been checked against measurements. A search with twice the effort, from another seed, found a lower form, by over 0.02 J/m², in 3 of 34 films with an ending or moved ions that keep their phase. The largest gain was 0.09 J/m², or 8% of their mean surface energy. The records give the forms so found, but a film with no such start may have missed as much. With hydrogen on the faces, the levels depend on which of several nearly tied arrangements is lowest. In 33 of our first 94 watered films with several forms, those within 0.1 eV of each other differed by over 0.5 eV in the vacuum's step, and by up to 1.9 eV, or 30% of an ionisation energy."], "members": [{"member": "at -3% biaxial strain", "note": "A film that we count as having left this phase is 0.05 J/m² lower in r²SCAN+rVV10. The bare film that its change counts from lies on another cut of the crystal, so that change includes rearranging the film from one cut to the other. The bare film that its change counts from is only metastable, 0.79 J/m² over one that has left the phase, in r²SCAN+rVV10.", "r²SCAN+rVV10": 78.0}, {"member": "at -1.5% biaxial strain", "note": "The bare film that its change counts from is only metastable, 0.46 J/m² over one that has left the phase, in r²SCAN+rVV10.", "r²SCAN+rVV10": 103.0}, {"member": "at its crystal's own lattice", "note": "The bare film that its change counts from is only metastable, 0.35 J/m² over one that has left the phase, in r²SCAN+rVV10.", "r²SCAN+rVV10": 105.0}, {"member": "at +1.5% biaxial strain", "note": "The bare film that its change counts from lies on another cut of the crystal, so that change includes rearranging the film from one cut to the other. The bare film that its change counts from is only metastable, 0.42 J/m² over one that has left the phase, in r²SCAN+rVV10.", "r²SCAN+rVV10": 107.0}, {"member": "at +3% biaxial strain", "r²SCAN+rVV10": 109.0}, {"member": "with its lattice free", "r²SCAN+rVV10": 110.0}]}]}